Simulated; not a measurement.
{"formula": "TlNbOCl4", "space_group": "C2", "property": "band gap", "method": {"name": "HSE06, without phonons or spin–orbit coupling, but for the values that name the coupling", "program": "dft", "known_error": "In our tests on 25 oxides of early transition metals to which it gave 2 to 4 eV, HSE06 missed the measured gap, mostly an edge of absorption, by 0.4 eV on average, and was usually too wide."}, "notes": ["The change that spin–orbit coupling makes to the gap is from HSE06 made self-consistent with it.", "In our tests on five halides of Tl or Pb, HSE06's gap with the coupling was 0.4 to 1.0 eV narrower than the measured one.", "Coordinates of k are in the reciprocal axes of the conventional cell."], "structure": {"cell": {"a": 12.038, "b": 3.981, "c": 7.342, "beta": 108.69}, "sites": [["Tl", "2a", 0, 0, 0], ["Nb", "2b", 0, 0.4477, 0.5], ["O", "2b", 0, 0.0052, 0.5], ["Cl", "4c", 0.1428, 0.5146, 0.3397], ["Cl", "4c", 0.1498, 0.5144, 0.8059]], "relaxed_in": "r²SCAN+rVV10", "starting_structure": "a calculated one from the Open Quantum Materials Database"}, "values": {"band_gap_eV": 2.62, "gap_type": "indirect", "valence_top_at": "zone-boundary point k = (0, 0, 0.5)", "conduction_bottom_at": "zone-boundary point k = (0.5, 0.5, 0)", "least_direct_gap_eV": 2.97, "least_direct_gap_at": "zone-boundary point k = (0, 0, 0.5)", "band_gap_with_spin_orbit_eV": 2.59, "least_direct_gap_with_spin_orbit_eV": 2.95}, "ground_state": {"method": "r²SCAN+rVV10", "program": "dft", "energy_above_hull_meV_per_atom": 0, "band_gap_eV": 2.0, "band_gap_with_spin_orbit_eV": 1.97, "magnetic_order": "none"}, "run_times": {"this_property": ["HSE06 single point with band energies, 2 runs (7 atoms): 11 s (30 k-points, bands at 1 k-point) and 16 s (60 k-points, bands at 3 k-points) on 16 vCPUs (Intel Xeon).", "HSE06+SOC single point with band energies (7 atoms, 30 k-points, bands at 1 k-point): 74 s on 16 vCPUs (Intel Xeon).", "Together these used 27 vCPU-minutes."]}}